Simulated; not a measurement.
{"film": "amorphous InGaZnO₄ of low density (5.24 g/cm³)", "defect": "one added H", "method": "Plane-wave PAW DFT in VASP 6.6.1, with the potentials In_d, Ga_d_GW, Zn, O and H, at 450 eV, in a periodic amorphous cell of about 72 metal atoms, made self-consistent at the one k-point (¼, ¼, ¼). Each run begins with a rough one in PBEsol, which in a charged cell gives a BRMIX warning, as it starts from neutral atoms. Every run is a single point at a structure that r²SCAN relaxed in our DFT code, in a cell that a learned potential had quenched. A defect's structure is a minimum from a search about one site. It needn't be the lowest there, nor its charge the stable one. The cell has one defect for about 100 O, and a uniform background cancels any charge. Its O are matched to the perfect film's by the least movement, which also names any vacant site, and a distance from the defect is from the nearest of that site and its H. r²SCAN and LAK are meta-GGAs, and HSE06 is a screened hybrid. A quadrupole coupling, as NMR sees it, is C_Q = eQV_zz/h, where V_zz is the largest principal value in size of the electric field gradient at the nucleus, with the atoms at rest and no spin. η is that tensor's asymmetry, from 0 to 1, and near 1 the sign of C_Q means little. Q is 2.85783 for ²H, −25.58 for ¹⁷O, 772 for ¹¹⁵In, 107 for ⁷¹Ga and 122 for ⁶⁷Zn, in mb (Pyykkö, Mol. Phys. 116, 1328, 2018), the last good to 8%. The cores are frozen, so their polarisation is left out. The atoms described are any H, any hydroxyl's O, the nearest metal to any H on metal and, where electrons are trapped, the nearby metal or pair of metals whose spheres gain most s electrons in r²SCAN. Beside an H, those must also match the metals that hold the electrons in our DFT code. If that leaves no O or no metal, the most changed one is added, which is that within 4 Å whose 1s level the defect moves most, up or down. In, Ga and Zn count as bonded to O within 2.65, 2.35 and 2.5 Å, and to H within 2.45, 2.2 and 2.25, and H to O within 1.3.", "film's_making": "The film is modelled by 8 cubic, periodic and stoichiometric cells of 168 atoms, with no surface and no hydrogen of their own. A learned potential cooled each from a melt, at 10 K/ps from 1,900 to 700 K, in a swollen box that it then released, which left it less dense, with wider voids. r²SCAN relaxed the cells to zero pressure, though a cube keeps a shear stress of about 1 GPa, and aged them: it put a vacancy (neutral, and +2) or a proton at each O, or a hydride beside each metal atom, relaxed, undid that and relaxed again, and kept any form that was over 0.04 eV lower with no O–O or metal–metal bond. A wider search can still find lower ones. A sputtered or ALD film isn't made so, and its structure may differ.", "known_errors": "Against PySCF's r²SCAN with all electrons in 11 small molecules, the gradients at In, Ga and Zn were on average 10 to 12% too small with the usual potentials, and 2 to 4% with semicore ones, which free the next s and p shells. With either they were about 4% too small at O, and 3% too large at H. In four cells of amorphous InGaZnO₄, semicore potentials raised In's by 10%, Ga's by 9% and Zn's by 4%. No value here is corrected for that. In five defects' cells with the usual potentials, a cutoff of 600 eV or four k-points moved an element's in r²SCAN by under 1% on average. No larger cell was tried, and no second code has repeated a film.", "lab_check": "Against seven measured couplings of Zn, Ga and O in crystalline oxides and hydroxides, r²SCAN's median miss was 20%, which misses our bar of 15%, LAK's 20% and HSE06's 18%. r²SCAN's were 20 to 26% too small at three Ga, 43% at the one Zn, and up to 17% too large at three O. With semicore potentials, which we tried afterwards, its median miss was 18%. We found none at In or H, or in a film.", "series": "Quadrupole couplings: added H atoms in amorphous InGaZnO₄ of low density (5.24 g/cm³)", "cell": {"name": "cell 5, site 98", "atoms_with_no_defect": "In24 Ga24 Zn24 O96", "side_Å": 13.19, "film's_density_g/cm³": 5.24}, "charge": "−1", "hydrogen_is": "a hydroxyl", "atoms_within_4_Å_of_the_defect_or_described_below,_by_their_numbers_in_this_cell,_xyz_in_Å": "H 168: 0.00 0.00 0.00; O 88: 0.67 -0.05 -0.71; O 95: -1.41 0.75 1.19; Zn 59: -0.14 0.75 -2.39; Ga 38: 1.31 2.17 0.15; O 98: -0.79 -2.44 -0.12; In 0: 1.09 -2.11 -1.11; O 132: 1.68 1.20 1.67; In 21: -2.67 -0.25 -0.07; O 72: 0.09 2.49 -1.19; Zn 71: 1.82 -0.62 2.26; O 164: -2.20 0.71 -1.88; O 135: 0.27 -1.61 2.81; Zn 48: -0.92 -2.78 1.83; In 19: -1.67 -0.21 3.23; O 74: 2.91 2.17 -0.79; O 97: -2.62 -1.72 2.05; O 128: 1.62 1.05 -3.33; In 5: -2.76 2.30 1.67; Ga 46: 3.21 -2.68 0.34", "about_this_form": ["Its H is bonded as at charge +1, and metals nearby trap the two further electrons. Except in Ga-rich films with no In, such forms nearly always lie over their site's form at +1 in HSE06, even with the Fermi level at the conduction edge.", "The film doesn't go back once this defect is undone, so its changes include a lasting rearrangement."], "nuclei": [{"nucleus": "²H of atom 168", "is": "a hydroxyl's H", "neighbours_(and_how_many_O_each_metal_has)": "nearest O at 0.977 and 1.99 Å; its O has Zn at 2.03 Å (5 O), In at 2.14 Å (3 O)", "C_Q_MHz": {"r²SCAN": 0.259, "LAK": 0.259, "HSE06": 0.261}, "η": {"r²SCAN": 0.01, "LAK": 0.01, "HSE06": 0.01}}, {"nucleus": "¹⁷O of atom 88", "is": "a hydroxyl's O", "neighbours_(and_how_many_O_each_metal_has)": "Zn at 2.03 Å (5 O), In at 2.14 Å (3 O); H at 0.977 Å", "from_the_defect_Å": 0.98, "in_the_perfect_film": "Zn at 1.99 Å (5 O), Zn at 2.05 Å (4 O), In at 2.15 Å (5 O), In at 2.25 Å (5 O)", "moved_from_there_Å": 1.07, "in_the_perfect_film_in_r²SCAN": {"C_Q_MHz": -1.93, "η": 0.76}, "C_Q_MHz": {"r²SCAN": -6.08, "LAK": -6.38, "HSE06": -6.12}, "η": {"r²SCAN": 0.26, "LAK": 0.2, "HSE06": 0.28}}, {"nucleus": "¹¹⁵In of atom 0", "is": "a metal with a share of the trapped electrons", "neighbours": "O at 2.13, 2.14 and 2.15 Å; nearest metal Ga at 2.64 Å", "from_the_defect_Å": 2.62, "in_the_perfect_film": "O at 2.06, 2.12, 2.15, 2.18 and 2.33 Å; nearest metal Ga at 2.93 Å", "moved_from_there_Å": 0.91, "s_electrons_gained_in_r²SCAN": 0.15, "in_the_perfect_film_in_r²SCAN": {"C_Q_MHz": -244, "η": 0.91}, "C_Q_MHz": {"r²SCAN": 253, "LAK": -260, "HSE06": 272}, "η": {"r²SCAN": 0.95, "LAK": 0.99, "HSE06": 0.95}}, {"nucleus": "⁷¹Ga of atom 46", "is": "a metal with a share of the trapped electrons", "neighbours": "O at 1.86, 1.89 and 1.90 Å; nearest metal In at 2.64 Å", "from_the_defect_Å": 4.2, "in_the_perfect_film": "O at 1.80, 1.82, 1.83 and 1.90 Å; nearest metal Zn at 2.63 Å", "moved_from_there_Å": 1.65, "s_electrons_gained_in_r²SCAN": 0.06, "in_the_perfect_film_in_r²SCAN": {"C_Q_MHz": -13.5, "η": 0.68}, "C_Q_MHz": {"r²SCAN": 14.2, "LAK": 15.0, "HSE06": 15.2}, "η": {"r²SCAN": 0.74, "LAK": 0.81, "HSE06": 0.71}}], "other_atoms_within_4_Å": {"columns": "the atom (and its neighbours), its distance from the defect in Å, C_Q in MHz in the perfect film in r²SCAN, the same here in r²SCAN, LAK and HSE06, and η here in r²SCAN", "rows": ["O 95 (In3, was In3Zn) 1.99 3.71 3.01 2.83 3.13 0.45", "Zn 59 (5 O) 2.51 17.9 21.4 22.0 21.6 0.10", "Ga 38 (4 O) 2.54 -13.5 -22.0 -22.3 -23.0 0.50", "O 98 (InGaZn) 2.57 5.49 3.52 3.25 3.70 0.30", "O 132 (Ga2Zn) 2.65 5.51 5.61 5.26 5.80 0.59", "In 21 (5 O) 2.68 -168 -286 -284 -304 0.60", "O 72 (InGaZn) 2.76 5.49 -5.91 -5.49 -6.22 0.92", "Zn 71 (4 O) 2.97 20.4 30.1 30.6 30.6 0.44", "O 164 (In2Zn, was In3Zn) 2.98 4.02 3.62 3.37 3.82 0.32", "O 135 (InZn3, was Zn3) 3.25 -3.08 2.75 2.57 2.88 0.38", "Zn 48 (4 O) 3.45 10.5 10.1 10.4 10.4 0.59", "In 19 (6 O, was 5 O) 3.64 295 -193 -191 -205 0.95", "O 74 (InGa2) 3.71 5.44 5.55 5.11 5.79 0.28", "O 97 (In2GaZn, was InGaZn) 3.75 4.74 -2.83 -2.64 -2.98 0.32", "O 128 (GaZn2) 3.84 4.59 4.96 4.47 5.16 0.40", "In 5 (6 O) 3.96 -235 -235 -234 -249 0.47"]}, "run_times": ["r²SCAN ground state, with core levels and field gradients, in VASP, 2 runs (168 to 169 atoms): 764 to 1,105 s each on 16 vCPUs (AMD EPYC, Intel Xeon).", "LAK ground state, with core levels and field gradients, in VASP (169 atoms): 1,043 s on 16 vCPUs (AMD EPYC).", "HSE06 ground state, with core levels and field gradients, in VASP (169 atoms): 2,427 s on 16 vCPUs (AMD EPYC)."]}